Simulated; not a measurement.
{"material": "amorphous Al₈₄Si₁₆ oxide", "family": "amorphous high-κ oxides", "design": {"base": "Al", "second": "Si", "second_percent": 16, "third": null, "third_percent": 0, "fourth": null, "fourth_percent": 0, "nitrogen": 0}, "nominal_atomic_percent": {"Al": 32.56, "O": 61.24, "Si": 6.2}, "method": "One cell of this glass, which learned potentials quenched from the melt and DFT then relaxed. One cell's values scatter about the glass's. Springs kept the hot anions from pairing. So fast a quench leaves more disorder than a real glass has, and the composition may really crystallise or unmix. VASP then calculated the cells in r²SCAN+rVV10 at one k-point, without spin. A learned potential proposes how the ions follow a strain or a field, and directions in which it slides are pinned. That can leave one cell's modulus a fifth too high. The moduli are Voigt's averages, an upper bound. Neighbours are counted within 1.32 times the cation's usual distance to its three nearest anions, and their means are over the cations. The mean bond length averages each kind of bond's median. The formation energy is from the elements' crystals and molecules, with no correction. The electrons' responses are plain r²SCAN's. The spectrum is of independent electrons on a finer mesh, with the empty bands raised by HSE06's shift. Tauc's line is fitted where α is 30,000 to 200,000 per cm, and no gap is given where it ends well below the cells' lowest transitions. The index is at 633 nm, from ε∞ in a finite field, with that spectrum's dispersion.", "check_against_measurements": {"summary": "Against measurements on dense films and bulk glasses of oxides and oxynitrides, this method's mean error, and its root-mean-square error in a change, were: density 1% low and 5% (45 cases); Young's modulus 18% low and 21% (29 cases); index 1% high and 3% (34 cases); dielectric constant κ 3% low and 37% (76 cases); Tauc gap 13% low and 23% (31 cases, and 1 with no value). Over amorphous materials of all sorts, they were 1% high and 2% for 50 bond lengths, and 1% high and 13% for 53 coordination numbers. No formation energy or thermal conductivity was compared.", "properties": {"density": {"bar": "met", "least_change_taken_as_resolved": "12%"}, "Young's modulus": {"bar": "missed, with an error in a change of 21% (23% among films), against a bar of 11% and 64% for predicting no change", "least_change_taken_as_resolved": "26%"}, "refractive index": {"bar": "missed, with an error in a change of 4.1% among films, against a bar of 3.5% and 19% for predicting no change", "least_change_taken_as_resolved": "7%"}, "dielectric constant κ": {"bar": "missed, with an error in a change of 37% (45% among films), against a bar of 15% and 90% for predicting no change", "least_change_taken_as_resolved": "57%"}, "Tauc gap": {"bar": "missed, with an error in a change of 23%, against a bar of 9% and 39% for predicting no change", "least_change_taken_as_resolved": "26%"}, "mean bond length": {"bar": "missed, with an error in a change of 2.7% among films, against a bar of 2% and 22% for predicting no change", "least_change_taken_as_resolved": "4%"}, "mean coordination number": {"bar": "missed, with an error in a change of 13% (15% among films), against a bar of 10% and 69% for predicting no change", "least_change_taken_as_resolved": "17%"}}}, "atoms_in_the_cell": {"Al": 32, "O": 60, "Si": 6}, "density_g_per_cm3": 3.096, "youngs_modulus_gpa": 145.956, "mean_coordination": 4.5, "mean_bond_length_angstrom": 1.787, "formation_energy_ev_per_atom": -3.17, "bulk_modulus_gpa": 100.574, "shear_modulus_gpa": 58.005, "failures": [], "structure_from_the_learned_potential": {"cubic_cell_side_angstrom": 10.238, "positions_angstrom": {"Al": [[6.285, 0.025, 0.8], [4.67, 5.718, 6.686], [6.833, 0.783, 5.384], [1.302, 6.212, 7.221], [6.87, 4.028, 5.17], [7.522, 2.355, 2.67], [4.76, 9.757, 3.329], [2.988, 7.135, 4.121], [2.882, 1.029, 9.777], [0.826, 8.706, 4.91], [3.239, 1.846, 2.208], [0.369, 7.155, 1.854], [9.352, 6.123, 8.71], [8.644, 6.784, 4.258], [4.351, 4.95, 3.262], [0.202, 1.864, 3.666], [3.898, 1.588, 6.692], [9.62, 3.925, 5.312], [5.01, 7.42, 1.39], [2.523, 1.13, 4.612], [9.275, 0.002, 1.51], [6.424, 5.452, 9.64], [7.171, 5.589, 2.515], [2.405, 4.302, 5.672], [1.817, 9.211, 2.36], [2.637, 8.944, 7.161], [9.642, 4.437, 2.005], [8.931, 8.577, 6.677], [2.506, 8.224, 9.714], [8.118, 3.294, 8.075], [9.78, 0.954, 6.687], [1.277, 4.548, 10.145]], "O": [[4.086, 1.098, 3.603], [1.874, 2.235, 3.26], [8.302, 0.23, 6.066], [5.416, 9.1, 1.815], [6.451, 1.37, 1.794], [3.955, 2.044, 0.548], [3.329, 8.806, 3.449], [4.857, 7.013, 5.347], [9.033, 1.277, 2.711], [5.968, 9.509, 4.637], [4.453, 8.557, 7.494], [2.582, 9.794, 8.899], [0.449, 9.639, 6.562], [0.751, 4.831, 5.957], [0.117, 2.097, 5.453], [10.167, 8.922, 2.08], [2.013, 7.515, 8.228], [6.971, 2.283, 4.388], [1.197, 10.232, 3.96], [1.847, 7.92, 1.009], [3.014, 0.199, 6.105], [5.554, 4.315, 6.253], [9.119, 7.269, 10.036], [8.211, 3.396, 6.368], [1.674, 2.215, 9.291], [2.157, 7.782, 5.739], [9.411, 8.15, 4.929], [5.673, 1.143, 6.707], [3.95, 3.652, 2.187], [10.141, 3.369, 0.397], [5.565, 4.089, 10.211], [10.022, 0.705, 0.151], [9.944, 3.606, 3.534], [9.743, 6.962, 7.236], [4.121, 1.803, 8.393], [2.978, 5.335, 6.986], [4.264, 7.762, 10.022], [6.39, 6.307, 1.052], [3.05, 5.264, 4.371], [5.717, 0.087, 9.402], [7.886, 9.477, 0.674], [6.966, 7.228, 3.744], [2.985, 4.536, 10.151], [6.719, 7.89, 9.246], [3.002, 2.651, 5.653], [6.884, 2.326, 8.736], [8.699, 9.303, 8.32], [4.128, 6.559, 2.592], [8.996, 6.236, 2.566], [7.988, 4.937, 8.875], [9.552, 2.138, 8.214], [1.285, 7.455, 3.449], [6.04, 4.716, 3.617], [7.242, 7.853, 6.313], [8.314, 5.179, 4.853], [7.896, 3.981, 1.967], [0.617, 5.225, 8.692], [5.368, 6.177, 8.294], [0.701, 5.467, 1.314], [2.5, 0.354, 1.358]], "Si": [[8.192, 8.53, 9.586], [5.716, 1.335, 8.399], [4.161, 3.676, 0.533], [6.23, 7.87, 5.091], [0.133, 2.043, 9.664], [5.211, 7.802, 8.643]]}}, "structure_relaxed_by_dft": {"cubic_cell_side_angstrom": 10.223, "positions_angstrom": {"Al": [[6.266, 0.023, 0.801], [4.66, 5.695, 6.676], [6.828, 0.777, 5.372], [1.302, 6.222, 7.201], [6.855, 4.015, 5.165], [7.502, 2.36, 2.658], [4.75, 9.749, 3.324], [2.989, 7.124, 4.129], [2.889, 1.026, 9.767], [0.826, 8.694, 4.915], [3.247, 1.854, 2.205], [0.382, 7.143, 1.863], [9.34, 6.112, 8.688], [8.634, 6.777, 4.256], [4.343, 4.942, 3.263], [0.194, 1.865, 3.656], [3.902, 1.599, 6.673], [9.6, 3.918, 5.302], [4.997, 7.407, 1.383], [2.51, 1.131, 4.606], [9.253, 10.217, 1.514], [6.42, 5.462, 9.619], [7.16, 5.584, 2.515], [2.388, 4.299, 5.667], [1.819, 9.2, 2.364], [2.623, 8.941, 7.156], [9.628, 4.436, 1.998], [8.907, 8.573, 6.669], [2.504, 8.214, 9.706], [8.109, 3.285, 8.068], [9.77, 0.953, 6.68], [1.278, 4.544, 10.124]], "O": [[4.081, 1.103, 3.606], [1.866, 2.23, 3.242], [8.295, 0.218, 6.057], [5.399, 9.083, 1.813], [6.427, 1.372, 1.79], [3.963, 2.043, 0.544], [3.325, 8.796, 3.461], [4.841, 6.993, 5.336], [9.009, 1.276, 2.706], [5.965, 9.496, 4.624], [4.447, 8.55, 7.466], [2.584, 9.783, 8.89], [0.461, 9.626, 6.562], [0.738, 4.837, 5.944], [0.113, 2.093, 5.442], [10.155, 8.903, 2.072], [1.998, 7.513, 8.224], [6.968, 2.277, 4.379], [1.192, 10.216, 3.955], [1.861, 7.906, 1.023], [3.014, 0.204, 6.098], [5.527, 4.28, 6.238], [9.112, 7.253, 10.02], [8.196, 3.385, 6.36], [1.678, 2.212, 9.29], [2.147, 7.759, 5.745], [9.392, 8.148, 4.923], [5.674, 1.135, 6.693], [3.946, 3.65, 2.179], [10.12, 3.368, 0.394], [5.572, 4.086, 10.178], [10.002, 0.701, 0.16], [9.925, 3.606, 3.528], [9.728, 6.965, 7.222], [4.121, 1.8, 8.38], [2.968, 5.332, 6.975], [4.261, 7.748, 10.001], [6.378, 6.299, 1.05], [3.035, 5.254, 4.362], [5.704, 0.062, 9.385], [7.866, 9.46, 0.677], [6.956, 7.217, 3.738], [2.985, 4.532, 10.128], [6.719, 7.854, 9.226], [2.976, 2.649, 5.649], [6.892, 2.298, 8.736], [8.682, 9.3, 8.311], [4.126, 6.55, 2.595], [8.988, 6.227, 2.565], [7.975, 4.933, 8.849], [9.547, 2.13, 8.196], [1.285, 7.443, 3.458], [6.032, 4.704, 3.612], [7.222, 7.839, 6.316], [8.291, 5.171, 4.845], [7.884, 3.978, 1.952], [0.616, 5.213, 8.667], [5.359, 6.166, 8.271], [0.706, 5.46, 1.31], [2.518, 0.351, 1.36]], "Si": [[8.181, 8.514, 9.576], [5.713, 1.32, 8.387], [4.168, 3.676, 0.522], [6.215, 7.858, 5.087], [0.134, 2.038, 9.653], [5.205, 7.796, 8.617]]}}, "run_times": ["melt and quench on the learned potential PET-MAD-S 1.6, 6 runs (98 atoms): 2,680 to 3,537 s each on 4 vCPUs (Intel Xeon).", "r²SCAN+rVV10 relaxation in VASP, 6 runs (98 atoms): 177 to 312 s each on 16 vCPUs (AMD EPYC, Intel Xeon).", "r²SCAN response to a field in VASP, 4 runs (98 atoms): 409 to 612 s each on 16 vCPUs (AMD EPYC, Intel Xeon).", "r²SCAN+rVV10 force constants in VASP, 4 runs (98 atoms): 365 to 500 s each on 16 vCPUs (AMD EPYC, Intel Xeon).", "r²SCAN+rVV10 elastic constants in VASP, 6 runs (98 atoms): 438 to 935 s each on 16 vCPUs (AMD EPYC, Intel Xeon).", "HSE06 levels in VASP, 4 runs (98 atoms): 93 to 107 s each on 16 vCPUs (AMD EPYC).", "r²SCAN optical spectrum in VASP, 4 runs (98 atoms): 252 to 615 s each on 16 vCPUs (AMD EPYC, Intel Xeon)."]}